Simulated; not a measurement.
{"formula": "Tl2ZnCl4", "space_group": "P2_1/m", "property": "effective masses", "method": {"name": "r²SCAN+rVV10 without spin–orbit coupling or phonons, as the bare bands' conductivity masses, averaged over each edge's carriers at 300 K", "program": "The DFT code and BoltzTraP2 26.3.1", "known_error": "Without spin–orbit coupling, masses in compounds of Tl, Pb, Bi, Po or At can be far off, and in our tests on two lead chalcogenides were about four times the measured ones or more."}, "notes": ["A carrier's mass is the harmonic mean over directions.", "The distance to the next band is the least at one k-point, among the states within 0.1 eV of the edge.", "Spin–orbit coupling on its heavy atoms can change the masses markedly.", "Coordinates of k are in the reciprocal axes of the conventional cell.", "The remaining notes are on the crystal's structure and ground state.", "Without spin–orbit coupling, the gap in r²SCAN+rVV10 of a halide of Tl or Pb is typically about 10% too narrow.", "With spin–orbit coupling a gap in r²SCAN+rVV10 is usually too narrow, so it needn't be nearer the real one than the gap without."], "values": {"electron_mass_mₑ": 0.58, "electron_masses_by_direction_mₑ": {"along b": 0.46, "at 17° from a": 0.55, "at 17° from the normal to the ab plane": 0.81}, "electron_density_of_states_mass_mₑ": 0.91, "effective_density_of_conduction_states_at_300_K_per_cm3": 2.2e+19, "conduction_bottom_at": "near k = (0.5, 0.33, 0)", "distance_to_the_next_conduction_band_eV": 0.16, "hole_mass_mₑ": 1.9, "hole_masses_by_direction_mₑ": {"at 9° from the normal to the bc plane": 1.1, "at 9° from c": 2.3, "along b": 4.3}, "hole_density_of_states_mass_mₑ": 3.1, "effective_density_of_valence_states_at_300_K_per_cm3": 1.3e+20, "valence_top_at": "zone-boundary point k = (0.5, 0, 0)", "distance_to_the_next_valence_band_eV": 0.04}, "structure": {"cell": {"a": 6.57, "b": 6.9, "c": 9.131, "beta": 110.53}, "sites": [["Tl", "2e", 0.1862, 0.25, 0.4103], ["Tl", "2e", 0.3125, 0.25, 0.972], ["Zn", "2e", 0.6948, 0.25, 0.7762], ["Cl", "2e", 0.864, 0.25, 0.0409], ["Cl", "2e", 0.9316, 0.25, 0.6498], ["Cl", "4f", 0.4695, 0.5075, 0.7084]], "relaxed_in": "r²SCAN+rVV10", "starting_structure": "a calculated one from the Open Quantum Materials Database"}, "ground_state": {"method": "r²SCAN+rVV10", "program": "dft", "energy_above_hull_meV_per_atom": 0, "magnetic_order": "none"}, "notes_on_the_results": {"notes": ["The remaining notes are on the crystal's structure and ground state.", "The crystal's relaxation began in space group P2_1 with 14 atoms in the primitive cell, and ended within 0.03 Å of the higher symmetry of space group P2_1/m."]}, "run_times": {"this_property": ["r²SCAN+rVV10 single point with band energies, 6 runs (14 atoms, 24 k-points): from 12 s (bands at 48 k-points) to 40 s (bands at 320 k-points) on 16 vCPUs (Intel Xeon), summing to 2.7 min.", "r²SCAN+rVV10 single point with band energies (14 atoms, 24 k-points, bands at 2 k-points): 11 s on 4 vCPUs (Intel Xeon).", "BoltzTraP2, band interpolation and Boltzmann transport (14 atoms, 6 bands, 611 irreducible k-points): 22 s on 4 vCPUs (AMD EPYC).", "Together these used 46 vCPU-minutes."]}}